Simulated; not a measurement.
{"formula": "Na4FeO3", "space_group": "Cc", "property": "phonon spectrum", "method": {"name": "harmonic phonons by finite displacements in r²SCAN+U", "program": "The DFT code for the forces and phonopy 4.13 for the interpolation, with our own scripts for the force constants and sums", "known_error": "In our tests of r²SCAN on magnetic insulators, mostly with a U, the highest optical frequency at Γ, without any longitudinal shift, was typically 1% from the measured one and at worst 35% (17 crystals), and the entropy, which lacks the spins' part, up to 22% too low (4)."}, "notes": ["The force constants are from frozen waves at 8 distinct wavevectors, on a superlattice that is at least 11 Å across.", "Its magnetic state has less symmetry than its space group, as has any distortion that comes with it, which can split modes, and where it makes two kinds of one named point, the softer is listed.", "The LO–TO splitting is from Born charges and ε∞ found by perturbation theory with PBEsol+U, on the crystal as relaxed in PBEsol+U, with a U of 3.5 eV on Fe, so the longitudinal modes and the highest frequency are less sure than the rest.", "The optical frequencies at Γ are without the shift of the longitudinal modes.", "The sums over the modes are given whether or not the crystal survives to each temperature, and leave out anharmonicity, thermal expansion and the spins' part.", "An instability between the calculated wavevectors could be missed, as could a weak one to a uniform strain.", "The Debye temperature is that of a Debye spectrum with the same mean frequency, and can lie far from the usual one, which rests on the sound waves.", "The dispersion's lines are in the reciprocal axes of the conventional cell, and run from Γ up to the wave that doubles the primitive cell. A point with * is interpolated, which is least sure for the lowest branches, and can make a real mode imaginary. At ζ = 0 the longitudinal modes have their shift for that direction. The moments make some equivalent directions unlike. Each line is only one of those, and its indices don't say which.", "Wavevectors q are in the reciprocal axes of the conventional cell.", "The remaining notes are on the crystal's structure and ground state.", "In our tests on oxides, the gap in r²SCAN with a U missed measured ones by 0.5 eV on average, and was about as often too wide as too narrow.", "r²SCAN+U can choose the wrong magnetic order, or give one to a crystal that really has none."], "caution": "The crystal's structure or ground state is in some doubt; see the notes after the results.", "values": {"has_imaginary_modes": false, "highest_frequency_cm-1": 633, "optical_frequencies_at_gamma_cm-1": [68, 101, 108, 117, 124, 133, 134, 141, 147, 162, 169, 170, 184, 191, 194, 195, 199, 202, 212, 215, 237, 239, 244, 246, 260, 267, 273, 276, 303, 309, 310, 318, 324, 325, 336, 344, 352, 374, 393, 530, 536, 562, 573, 579, 585], "highest_longitudinal_frequency_at_gamma_cm-1": 633, "frequencies_at_zone_boundary_cm-1": {"q = (0, 0, 1/2)": [59, 59, 67, 67, 97, 97, 115, 115, 124, 124, 134, 134, 162, 162, 179, 179, 193, 193, 201, 201, 216, 216, 233, 233, 239, 239, 262, 262, 271, 271, 280, 281, 310, 310, 318, 318, 343, 343, 358, 358, 392, 392, 539, 539, 575, 575, 583, 583], "q = (1, 0, 0)": [66, 71, 75, 94, 101, 113, 122, 123, 141, 144, 146, 147, 149, 157, 166, 175, 192, 194, 198, 207, 210, 216, 225, 228, 233, 242, 244, 249, 264, 269, 280, 290, 308, 314, 321, 321, 326, 337, 352, 352, 383, 401, 526, 542, 572, 585, 598, 618], "q = (1/2, 1/2, 1/2)": [71, 80, 87, 100, 106, 112, 118, 120, 130, 140, 146, 151, 153, 157, 164, 169, 177, 182, 191, 199, 205, 216, 221, 222, 231, 236, 250, 257, 265, 278, 281, 288, 303, 315, 322, 324, 336, 339, 347, 361, 392, 399, 538, 555, 577, 579, 585, 605], "q = (1, 0, 1/2)": [73, 73, 92, 92, 123, 123, 128, 128, 133, 133, 152, 152, 158, 158, 169, 169, 181, 181, 192, 192, 207, 207, 231, 231, 242, 242, 254, 254, 264, 264, 283, 283, 312, 312, 318, 318, 329, 330, 352, 353, 397, 397, 534, 534, 583, 583, 601, 601], "q = (1/2, 1/2, 0)": [73, 81, 86, 91, 97, 108, 114, 119, 127, 136, 143, 150, 157, 163, 165, 174, 180, 185, 194, 197, 203, 209, 214, 221, 230, 238, 250, 266, 269, 275, 286, 290, 309, 313, 318, 325, 332, 336, 348, 360, 389, 398, 540, 550, 570, 579, 596, 613]}, "dispersion_cm-1": {"(ζ, 0, 0)": {"ζ = 0": [0, 0, 0, 68, 108, 113, 118, 131, 133, 134, 141, 148, 162, 169, 170, 184, 191, 195, 196, 199, 203, 212, 219, 237, 239, 244, 246, 263, 272, 276, 281, 303, 309, 313, 318, 324, 325, 336, 344, 353, 393, 401, 534, 536, 573, 579, 585, 633], "ζ = 1/2*": [40, 47, 86, 89, 96, 105, 117, 124, 136, 136, 137, 148, 151, 165, 165, 183, 190, 191, 199, 211, 212, 219, 223, 232, 238, 239, 245, 252, 264, 270, 281, 299, 306, 311, 320, 321, 325, 341, 350, 354, 386, 401, 532, 538, 573, 584, 587, 628], "ζ = 1": [66, 71, 75, 94, 101, 113, 122, 123, 141, 144, 146, 147, 149, 157, 166, 175, 192, 194, 198, 207, 210, 216, 225, 228, 233, 242, 244, 249, 264, 269, 280, 290, 308, 314, 321, 321, 326, 337, 352, 352, 383, 401, 526, 542, 572, 585, 598, 618]}, "(0, ζ, 0)": {"ζ = 0": [0, 0, 0, 76, 101, 112, 117, 124, 133, 140, 141, 147, 162, 169, 170, 184, 191, 194, 195, 200, 202, 212, 215, 237, 241, 244, 245, 260, 267, 273, 276, 305, 310, 315, 318, 325, 326, 337, 353, 374, 378, 393, 530, 562, 573, 579, 580, 612], "ζ = 1/2*": [70, 77, 82, 95, 112, 116, 118, 124, 124, 134, 136, 143, 150, 161, 168, 168, 178, 184, 192, 201, 202, 213, 217, 222, 232, 241, 255, 261, 269, 270, 287, 292, 305, 316, 319, 322, 332, 336, 347, 362, 390, 396, 538, 552, 576, 581, 595, 608], "ζ = 1": [66, 71, 75, 94, 101, 113, 122, 123, 141, 144, 146, 147, 149, 157, 166, 175, 192, 194, 198, 207, 210, 216, 225, 228, 233, 242, 244, 249, 264, 269, 280, 290, 308, 314, 321, 321, 326, 337, 352, 352, 383, 401, 526, 542, 572, 585, 598, 618]}, "(0, 0, ζ)": {"ζ = 0": [0, 0, 0, 68, 102, 108, 124, 125, 133, 134, 142, 148, 162, 169, 171, 184, 191, 195, 199, 200, 202, 212, 216, 237, 239, 244, 246, 262, 269, 276, 279, 303, 309, 314, 318, 324, 336, 344, 347, 365, 387, 393, 536, 543, 573, 577, 580, 585], "ζ = 1/4*": [31, 34, 57, 72, 91, 102, 116, 123, 129, 133, 134, 152, 160, 162, 172, 188, 193, 193, 200, 201, 209, 213, 224, 230, 238, 242, 257, 257, 271, 275, 280, 294, 307, 314, 317, 321, 340, 346, 349, 364, 389, 393, 537, 542, 574, 576, 581, 584], "ζ = 1/2": [59, 59, 67, 67, 97, 97, 115, 115, 124, 124, 134, 134, 162, 162, 179, 179, 193, 193, 201, 201, 216, 216, 233, 233, 239, 239, 262, 262, 271, 271, 280, 281, 310, 310, 318, 318, 343, 343, 358, 358, 392, 392, 539, 539, 575, 575, 583, 583]}}, "density_of_states": {"bin_width_cm-1": 40, "percent_of_modes": [0, 4, 10, 14, 13, 12, 10, 9, 10, 5, 0, 0, 0, 4, 6, 2]}, "mean_frequency_cm-1": 262, "mean_frequency_by_element_cm-1": {"Na": 203, "Fe": 216, "O": 356}, "debye_temperature_of_the_mean_frequency_K": 502, "widest_gap_cm-1": 123, "branch_groups": [{"branches": 42, "range_cm-1": [0, 403], "kinetic_energy_percent": {"Na": 57, "O": 31, "Fe": 12}}, {"branches": 6, "range_cm-1": [526, 633], "kinetic_energy_percent": {"O": 84, "Fe": 15}}], "zero_point_energy_meV_per_atom": 48.7, "vibrational_free_energy_meV_per_atom": {"50 K": 48, "100 K": 46, "200 K": 34, "298 K": 12, "600 K": -93, "1000 K": -291}, "vibrational_entropy_J_per_K_mol_atoms": {"50 K": 1.7, "100 K": 6.7, "200 K": 17.0, "298 K": 25.0, "600 K": 41.0, "1000 K": 53.4}, "isochoric_heat_capacity_J_per_K_mol_atoms": {"50 K": 4.0, "100 K": 11.0, "200 K": 18.5, "298 K": 21.4, "600 K": 23.9, "1000 K": 24.6}, "isochoric_specific_heat_at_298_K_J_per_g_K": 0.874, "mean_on_site_force_constant_N_per_m": {"Na": 65, "Fe": 239, "O": 143}, "rms_displacement_along_one_axis_at_298_K_Å": {"Na": 0.125, "Fe": 0.097, "O": 0.108}, "rms_displacement_along_one_axis_at_0_K_Å": {"Na": 0.067, "Fe": 0.046, "O": 0.063}, "rms_displacement_by_axis_at_298_K_Å": {"Na": {"a": 0.13, "b": 0.12, "c": 0.129}, "Fe": {"a": 0.093, "b": 0.1, "c": 0.098}, "O": {"a": 0.107, "b": 0.102, "c": 0.119}}}, "structure": {"cell": {"a": 10.924, "b": 5.774, "c": 8.154, "beta": 113.62}, "sites": [["Na", "4a", 0, 0.1558, 0], ["Na", "4a", 0.0754, 0.2884, 0.6844], ["Na", "4a", 0.174, 0.1604, 0.4002], ["Na", "4a", 0.2698, 0.3377, 0.086], ["Fe", "4a", 0.4032, 0.148, 0.7851], ["O", "4a", 0.0673, 0.4989, 0.9254], ["O", "4a", 0.2331, 0.0105, 0.6881], ["O", "4a", 0.4468, 0.4499, 0.7367]], "relaxed_in": "r²SCAN+U (U = 2.5 eV on Fe)", "starting_structure": "a calculated one from the Materials Project"}, "ground_state": {"method": "r²SCAN+U", "program": "dft", "energy_above_hull_meV_per_atom": 0, "magnetic_order": "antiferromagnetic"}, "notes_on_the_results": {"notes": ["The zone's boundary is listed only where a wave doubles the cell. The softest mode there has 54% of its kinetic energy on Na, 25% on Fe and 21% on O. Na moves furthest.", "The forces are those of its calculated antiferromagnetic order at 0 K.", "The remaining notes are on the crystal's structure and ground state.", "The lowest calculated mixture of competing phases rests on the fitted energy of Fe, with which that metal's compounds are usually off by 0.1 eV for each of its atoms, and seldom by over 0.3. Alloys and other metal-rich compounds of Fe are left out in r²SCAN+U, and one of them might lower the mixture."]}, "run_times": {"this_property": ["r²SCAN+U single point, 433 runs (spin-polarised): from 43 s (32 atoms, 72 k-points) to 3.2 min (64 atoms, 36 k-points) on 16 vCPUs (AMD EPYC), summing to 12 h.", "PBEsol+U single point, 3 runs (32 atoms, spin-polarised): from 12 s (24 k-points) to 37 s (90 k-points) on 16 vCPUs (AMD EPYC), summing to 69 s.", "PBEsol+U search for the lowest filling of the orbitals (32 atoms, 6 k-points, spin-polarised, light settings): 29 s on 4 vCPUs (AMD EPYC).", "PBEsol+U relaxation (32 atoms, 24 k-points, spin-polarised, 5 steps): 26 s on 16 vCPUs (AMD EPYC).", "PBEsol+U single point with band energies, 2 runs (32 atoms, 90 k-points, spin-polarised): 44 s (bands at 33 k-points) and 62 s (bands at 91 k-points) on 16 vCPUs (AMD EPYC).", "PBEsol+U DFPT permittivity and Born charges with their ground state (32 atoms, 60 k-points, further k-points of its own for the field's response, spin-polarised): 2.9 min on 16 vCPUs (AMD EPYC).", "phonopy, phonon spectrum and thermal properties from given force constants (16 atoms): 8 s on 4 vCPUs (AMD EPYC).", "phonopy, phonon density of states from given force constants (16 atoms): 4 s on 4 vCPUs (AMD EPYC).", "phonopy, phonon dispersion from given force constants (16 atoms): 2 s on 4 vCPUs (AMD EPYC).", "Together these used 200 vCPU-hours."]}}